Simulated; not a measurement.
{"formula": "AuGaO2", "space_group": "P6_3/mmc", "property": "lattice thermal conductivity", "of": {"temperature_K": 300}, "method": {"name": "the phonons' Boltzmann equation with three-phonon, four-phonon and isotope scattering, and wave-like tunnelling between branches, on forces from r²SCAN", "program": "The DFT code, phono3py 4.13 and FourPhonon 1.3, with our own scripts for the force constants", "known_error": "In our test of r²SCAN near 300 K on 44 crystals that are bonded in three dimensions, it lay typically 13% above single crystals' measured values and 50% above polycrystals', and one in ten was off by a factor of 2."}, "notes": ["The conductivity is a mean over directions, for the perfect lattice as it is at 0 K, whether or not that survives to this temperature.", "The force constants were fitted to the forces in 78 randomly displaced supercells, without the long-range forces of Born charges, for which the crystal's gap in r²SCAN is too narrow.", "The strongest bonds set the cubic forces' share, which says little of a loosely held atom.", "The carriers' medians are weighted by the heat that each mode carries, and that of the free path needn't be the product of the other two. These medians follow whichever modes still carry the heat, so more scattering can raise them.", "Branches are counted from the lowest at each wavevector.", "The phonons' mesh has 1,445 wavevectors, and a listed mode's share of the heat is that of all its equivalent wavevectors together. The modes nearest Γ also stand for the longer waves that the mesh misses, so their shares, and those of the lowest frequencies, depend on the mesh.", "Tunnelling between branches is in the conductivity, and is left out of the shares of the heat and of the medians.", "The grains' walls are taken to scatter every phonon. The values by axis within one grain include tunnelling.", "The crystal is taken as perfectly ordered, and any mixing of its elements on one kind of site, as in a solid solution, would usually lower the conductivity, and greatly if their masses differ widely.", "Wavevectors q are in the reciprocal axes of the conventional cell.", "The values leave out spin–orbit coupling."], "caution": "Some of these results are doubtful; see the notes after them.", "structure": {"cell": {"a": 3.003, "c": 12.32}, "sites": [["Au", "2c", "1/3", "2/3", 0.25], ["Ga", "2a", 0, 0, 0], ["O", "4f", "1/3", "2/3", 0.0802]], "relaxed_in": "r²SCAN", "starting_structure": "a calculated one from the Materials Project"}, "values": {"conductivity_W_per_m_K": 25, "conductivity_by_axis_W_per_m_K": {"a": 21, "b": 21, "c": 31}, "isotopically_pure_conductivity_W_per_m_K": 25, "conductivity_in_100_nm_grains_W_per_m_K": 13, "conductivity_by_axis_within_one_100_nm_grain_W_per_m_K": {"a": 14, "b": 14, "c": 12}, "frequency_below_which_heat_is_carried_in_100_nm_grains_cm-1": {"50%": 101, "90%": 253}, "percent_of_heat_by_the_lowest_three_branches_in_100_nm_grains": 29, "lattice_thermal_diffusivity_mm2_per_s": 9.0, "isochoric_heat_capacity_MJ_per_m3_K": 2.74, "heat_carriers": {"median_free_path_nm": 70, "median_speed_km_per_s": 2.7, "median_lifetime_ps": 27, "percent_of_heat_capacity_that_carries_half_the_heat": 2.3}, "frequency_below_which_heat_is_carried_cm-1": {"50%": 76, "90%": 200}, "percent_of_heat_by_frequency_cm-1": {"0 to 50": 32, "50 to 100": 34, "100 to 150": 18, "150 to 200": 6, "200 to 250": 4, "250 to 300": 2, "over 300": 4}, "percent_of_heat_by_branch": {"1": 16, "2": 13, "3": 15, "4": 7, "5": 14, "6": 7, "7 to 24": 29}, "modes_that_carry_the_most_heat": [{"branch": 1, "at": "q = (1/17, 0, 0)", "equivalent_wavevectors": 6, "frequency_cm-1": 14, "speed_km_per_s": 1.9, "lifetime_ps": 760, "percent_of_heat": 3.8}, {"branch": 3, "at": "q = (1/17, 0, 1/5)", "equivalent_wavevectors": 12, "frequency_cm-1": 44, "speed_km_per_s": 4.8, "lifetime_ps": 66, "percent_of_heat": 3.5}, {"branch": 5, "at": "q = (1/17, 0, 2/5)", "equivalent_wavevectors": 12, "frequency_cm-1": 73, "speed_km_per_s": 5.7, "lifetime_ps": 50, "percent_of_heat": 2.9}, {"branch": 2, "at": "q = (0, 0, 1/5)", "equivalent_wavevectors": 2, "frequency_cm-1": 10, "speed_km_per_s": 1.9, "lifetime_ps": 2400, "percent_of_heat": 2.9}, {"branch": 1, "at": "q = (0, 0, 1/5)", "equivalent_wavevectors": 2, "frequency_cm-1": 10, "speed_km_per_s": 1.9, "lifetime_ps": 2400, "percent_of_heat": 2.9}, {"branch": 3, "at": "q = (0, 0, 1/5)", "equivalent_wavevectors": 2, "frequency_cm-1": 36, "speed_km_per_s": 6.6, "lifetime_ps": 190, "percent_of_heat": 2.8}, {"branch": 5, "at": "q = (1/17, 1/17, 2/5)", "equivalent_wavevectors": 12, "frequency_cm-1": 77, "speed_km_per_s": 4.7, "lifetime_ps": 41, "percent_of_heat": 1.5}, {"branch": 2, "at": "q = (1/17, 0, 1/5)", "equivalent_wavevectors": 12, "frequency_cm-1": 30, "speed_km_per_s": 3.1, "lifetime_ps": 60, "percent_of_heat": 1.4}], "heat_capacity_weighted_anharmonic_linewidth_percent_of_frequency": 1.4, "cubic_forces_at_classical_thermal_displacements_percent_of_harmonic": 17, "four_phonon_percent_of_heat_carrying_phonons_scattering": 11, "tunnelling_percent_of_conductivity": 1}, "ground_state": {"method": "r²SCAN", "program": "dft", "energy_above_hull_meV_per_atom": 3, "magnetic_order": "none"}, "notes_on_the_results": {"notes": ["The conductivity would be 19% higher without four-phonon scattering, and 2% lower in the relaxation-time approximation.", "Our own correction for the longest sound waves, which phono3py's mesh samples poorly, gives 7% of the conductivity.", "By the fitted force constants, the lowest optical mode at Γ is 50 cm⁻¹, moving the atoms mostly perpendicular to c, with 72% of its kinetic energy on Ga and 28% on O; and the lowest mode of the waves that double the cell, at A, is 25 cm⁻¹, moving the atoms mostly perpendicular to c, with 58% of its kinetic energy on Au, 29% on Ga and 13% on O. Under 40 cm⁻¹ the fit can be off by tens of cm⁻¹, and can hide a weak instability. A mode can be low because its atoms are heavy, so these shares needn't show which atom is held most loosely.", "A separate calculation of its harmonic spectrum, by frozen waves, found no imaginary mode at its own wavevectors.", "The remaining notes are on the crystal's structure and ground state.", "In r²SCAN, a gap as narrow as this crystal's is often half the real one, or less."]}, "run_times": {"this_property": ["Drawing of randomly displaced supercells: 1 s on 4 vCPUs (Intel Xeon).", "r²SCAN single point, 82 runs: from 6 s (24 atoms, 50 k-points) to 43 s (40 atoms, 105 k-points) on 16 vCPUs, summing to 20 min.", "phono3py and FourPhonon, phonon Boltzmann transport with three-phonon scattering and randomly sampled four-phonon processes, after a fit of force constants to given forces (8 atoms, 1,445 three-phonon q-points): 3.8 min on 16 vCPUs (Intel Xeon).", "Together these used 6.5 vCPU-hours."]}}